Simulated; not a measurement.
{"formula": "LaTiSbO6", "space_group": "P-31c", "property": "elastic stiffness", "method": {"name": "r²SCAN, from the stresses under strains of about 1% with the atoms relaxed, at 0 K", "program": "dft", "known_error": "In our tests of r²SCAN on semiconductors and insulators without moments, the bulk modulus was typically 6% from the measured one (167 crystals), and the shear modulus 4%, mostly too high (57)."}, "notes": ["The constants are the independent ones, in Voigt's notation, with x along a and y in the plane of a and b.", "The first three moduli are a polycrystal's, as Hill's means of Reuss's and Voigt's bounds, and they give the sound speeds and the Debye temperature. The hydrostatic bulk modulus is a single crystal's, in the limit of zero pressure. The minimum conductivity is Cahill's estimate of what vibrations alone would carry in the same solid fully disordered, at high temperature, and isn't the crystal's.", "An elastically stable crystal can still have unstable vibrations.", "The values leave out spin–orbit coupling.", "The remaining notes are on the crystal's structure and ground state.", "In a wide-gap oxide of Ti, V, Nb, Ta, Mo or W, the gap in r²SCAN is typically 0 to 15% below the measured edge of absorption, by our tests."], "caution": "The crystal's structure or ground state is in some doubt; see the notes after the results.", "values": {"bulk_modulus_GPa": 145, "shear_modulus_GPa": 56.7, "young_modulus_GPa": 151, "poisson_ratio": 0.33, "elastically_stable": true, "elastic_constants_GPa": {"C11": 267, "C12": 132, "C13": 95.7, "C33": 171, "C44": 56.6, "C15": 25.3}, "density_g_per_cm3": 5.48, "hydrostatic_bulk_modulus_GPa": 139, "bulk_modulus_bounds_GPa": [139, 150], "shear_modulus_bounds_GPa": [51.9, 61.5], "universal_anisotropy_index": 1.0, "bulk_over_shear_modulus": 2.55, "young_moduli_along_x_y_z_GPa": [162, 162, 126], "linear_compressibilities_along_x_y_z_per_TPa": [1.51, 1.51, 4.14], "longitudinal_sound_speed_km_per_s": 6.34, "transverse_sound_speed_km_per_s": 3.22, "mean_sound_speed_km_per_s": 3.61, "debye_temperature_K": 450, "minimum_lattice_thermal_conductivity_W_per_m_K": 1.2}, "structure": {"cell": {"a": 5.226, "c": 10.372}, "sites": [["La", "2b", 0, 0, 0], ["Ti", "2c", "1/3", "2/3", 0.25], ["Sb", "2d", "2/3", "1/3", 0.25], ["O", "12i", 0.002, 0.3754, 0.1445]], "relaxed_in": "r²SCAN", "starting_structure": "a calculated one from the Alexandria database"}, "ground_state": {"method": "r²SCAN", "program": "dft", "energy_above_hull_meV_per_atom": 8, "magnetic_order": "none"}, "notes_on_the_results": {"notes": ["The remaining notes are on the crystal's structure and ground state.", "The crystal lies 8 meV per atom above another structure of this formula, one built by analogy with a form of LaTiTaO₆, in space group Pna2_1."]}, "run_times": {"this_property": ["r²SCAN relaxation in a fixed cell for the elastic constants, 5 runs (18 atoms, 75 k-points): from 5 s (1 step) to 18 s (5 steps) on 16 vCPUs (AMD EPYC), summing to 65 s."]}}